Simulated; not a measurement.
{"series": "The residual resistivity of nitrides with S on sites of N, about 3 for each 100 of all the crystal's sites", "what_changes": "the host", "about": "These values are gathered from the members' own records, and the series may have further members that aren't given here. A pair of members is compared in the methods that have both. The methods disagree on it if two put it in opposite orders, each by more than any stated margin, and it's otherwise too close to tell if one is within that margin. Signs are counted likewise. A percentage is null where the mean size is within the margin. Agreement between methods doesn't show that they're right.", "quantities": [{"quantity": "the residual resistivity, in µΩ·cm", "methods_and_checks": ["The Kubo–Greenwood formula on plane-wave DFT in VASP, with our own extrapolation from an added scattering rate η to none, in three random supercells of about 200 sites, with their atoms at rest after relaxations by a learned potential and then PBEsol. The cells' scatter leaves a value unsure by several per cent or more, in all the methods alike, so close members' order is unsure. We didn't calculate whether a crystal would hold so much disorder. We compared about 680 of our results with about 3 defects for each 100 sites, in PBEsol, with the dilute limit by another method and program, which they needn't match exactly. In hosts with ample carriers, about 530 defects with no spin gave a median of 0.99 times that limit, with four fifths between 0.78 and 1.22 times, and all between 0.3 and 2.5. Another 70 weak scatterers, whose limit is under 5 µΩ·cm, gave 0.8 to 2.3 times, and 34 that were run with spin 0.2 to 1.9. In semimetals and other hosts with few carriers, 46 gave 0.1 to 3.3 times. That leaves out the cases that we call unresolved and ten whose guests lay in another place, and no larger amount was compared. The functionals share these errors, so their spread is no bound on them. This method narrowly passed its lab check on crystals. r²SCAN (or PBEsol, for three with moments) was off by a factor of 1.32 on average, where our limit for passing is 1.35, against the measured residual resistivities of 21 crystals with 2 to 26% of vacancies or solutes. It gave 0.6 to 1.3 times the measured value, but 3.5 times for one nitride whose perfect crystal is unstable. It put in the right order all ten pairs that differ only in amount, and whose measured values differ by over 20%. None had interstitials or exchanged atoms, and none was of NiAl, TiN, Ru, Mo, Rh or Ir."], "members": [{"member": "HfN (rock salt), with 2.9 for each 100 of all its sites, which is 6% of its N sites", "r²SCAN": 9.4, "PBEsol": 8.8, "LDA": 8.8}, {"member": "Ta2N (anti-CdI2 type), with 3.0 for each 100 of all its sites, which is 9% of its N sites", "note": "In r²SCAN the cells differ so much that the value is over 15% unsure.", "r²SCAN": 24.4, "PBEsol": 22.8, "LDA": 22.6}, {"member": "TiN (rock salt), with 2.9 for each 100 of all its sites, which is 6% of its N sites", "r²SCAN": 19.7, "PBEsol": 19.3, "LDA": 19.6}, {"member": "ZrN (rock salt), with 2.9 for each 100 of all its sites, which is 6% of its N sites", "r²SCAN": 9.4, "PBEsol": 9.1, "LDA": 9.1}], "agreement": {"margin": 2.0, "all methods": {"on_each_member's_sign": {"agree": 4, "disagree": 0}, "on_each_pair's_order": {"agree": 5, "disagree": 0, "too_close_to_tell": 1}}, "PBEsol against r²SCAN": {"on_each_member's_sign": {"agree": 4, "disagree": 0}, "on_each_pair's_order": {"agree": 5, "disagree": 0, "too_close_to_tell": 1}, "mean_difference": -0.725, "mean_absolute_difference_as_percent_of_the_mean_size": 4.6, "mean_absolute_difference_in_changes_between_members_as_percent_of_their_mean_size": 7.4}, "LDA against r²SCAN": {"on_each_member's_sign": {"agree": 4, "disagree": 0}, "on_each_pair's_order": {"agree": 5, "disagree": 0, "too_close_to_tell": 1}, "mean_difference": -0.7, "mean_absolute_difference_as_percent_of_the_mean_size": 4.5, "mean_absolute_difference_in_changes_between_members_as_percent_of_their_mean_size": 9.8}}}]}